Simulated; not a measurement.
{"formula": "CaLa2B10O19", "space_group": "C2", "property": "effective masses", "method": {"name": "r²SCAN without spin–orbit coupling or phonons, as the bare bands' conductivity masses, averaged over each edge's carriers at 300 K", "program": "The DFT code and BoltzTraP2 26.3.1"}, "notes": ["A carrier's mass is the harmonic mean over directions.", "The distance to the next band is the least at one k-point, among the states within 0.1 eV of the edge.", "A density-of-states mass gives the effective density of states at 300 K, and can lie under the conductivity mass where a band isn't parabolic.", "Values are capped at 50 mₑ. A heavier mass is only rough, and the interpolation's noise can make it far too light.", "Coordinates of k are in the reciprocal axes of the conventional cell.", "The remaining notes are on the crystal's structure and ground state.", "The gap in r²SCAN is typically 20 to 30% too narrow, by our tests."], "caution": "Some of these results are doubtful; see the notes after them.", "values": {"electron_mass_mₑ": "over 50", "electron_masses_by_direction_mₑ": {"along a": "over 50", "along b": "over 50", "along c": "over 50"}, "electron_density_of_states_mass_mₑ": 43, "effective_density_of_conduction_states_at_300_K_per_cm3": 7.2e+21, "conduction_bottom_at": "zone-boundary point k = (1, 0, 0)", "distance_to_the_next_conduction_band_eV": 0.01, "hole_mass_mₑ": 40, "hole_masses_by_direction_mₑ": {"at 34° from the normal to the ab plane": 32, "along b": 41, "at 34° from a": "over 50"}, "hole_density_of_states_mass_mₑ": 16, "effective_density_of_valence_states_at_300_K_per_cm3": 1.6e+21, "valence_top_at": "Γ", "distance_to_the_next_valence_band_eV": 0.01}, "structure": {"cell": {"a": 11.047, "b": 6.572, "c": 9.117, "beta": 91.44}, "sites": [["Ca", "2a", 0, -0.0036, 0], ["La", "4c", 0.1626, 0.184, 0.6417], ["B", "4c", 0.0383, 0.5083, 0.3383], ["B", "4c", 0.0663, 0.877, 0.3735], ["B", "4c", 0.1152, 0.7452, 0.7705], ["B", "4c", 0.1726, 0.1973, 0.2916], ["B", "4c", 0.2324, 0.2059, 0.0284], ["O", "2b", 0, 0.9502, 0.5], ["O", "4c", 0.0164, 0.8937, 0.7539], ["O", "4c", 0.0707, 0.3087, 0.3659], ["O", "4c", 0.0728, 0.5389, 0.723], ["O", "4c", 0.1104, 0.6628, 0.3871], ["O", "4c", 0.1451, 0.1837, 0.1354], ["O", "4c", 0.1488, 0.7397, 0.9273], ["O", "4c", 0.1772, 0.997, 0.363], ["O", "4c", 0.1944, 0.1854, 0.8885], ["O", "4c", 0.2165, 0.8092, 0.6809]], "relaxed_in": "r²SCAN", "starting_structure": "a measured one from the Crystallography Open Database"}, "ground_state": {"method": "r²SCAN", "program": "dft", "energy_above_hull_meV_per_atom": 0, "magnetic_order": "none"}, "notes_on_the_results": {"notes": ["Electrons, whose edge lies at the zone-boundary point k = (1, 0, 0): 380 mₑ along a, 520 along b and 6300 along c, with a harmonic mean of 630. Their density-of-states mass, with all bands and valleys, is 43.3 mₑ. At the edge's own wavevector, the next band lies 0.03 eV higher. Among the states within 0.1 eV of the edge, that vertical distance falls to about 0.01 eV.", "Holes, whose edge lies at Γ: 31.5 mₑ at 34° from the normal to the ab plane, 41.1 along b and 53 at 34° from a, with a harmonic mean of 40.0. Their density-of-states mass, with all bands and valleys, is 15.6 mₑ. At the edge's own wavevector, the next band lies 0.08 eV lower. Among the states within 0.1 eV of the edge, that vertical distance falls to about 0.01 eV.", "HSE06 puts the conduction bottom near k = (0, 0.67, 0.5), so the electrons' masses may differ from these.", "A check of the slopes at some points suggests that the interpolation makes the holes about 9% too heavy."], "on_the_method": {"known_error": "We have no test on bands as narrow as its electrons' and holes', whose masses depend strongly on the functional, and whose real carriers often hop as small polarons."}}, "run_times": {"this_property": ["r²SCAN single point with band energies, 4 runs (32 atoms, 36 k-points): from 13 s (bands at 53 k-points) to 58 s (bands at 320 k-points) on 16 vCPUs (AMD EPYC), summing to 3.1 min.", "BoltzTraP2, band interpolation and Boltzmann transport (32 atoms, 20 bands, 224 irreducible k-points): 7 s on 4 vCPUs (AMD EPYC).", "Together these used 50 vCPU-minutes."]}}